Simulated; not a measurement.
{"material": "amorphous Al₇₃Si₂₇ oxynitride with 43% N", "family": "amorphous high-κ oxides", "design": {"base": "Al", "second": "Si", "second_percent": 27, "third": null, "third_percent": 0, "fourth": null, "fourth_percent": 0, "nitrogen": 43}, "nominal_atomic_percent": {"Al": 31.12, "N": 24.67, "O": 32.7, "Si": 11.51}, "method": "One cell of this glass, which learned potentials quenched from the melt and DFT then relaxed. One cell's values scatter about the glass's. Springs kept the hot anions from pairing. So fast a quench leaves more disorder than a real glass has, and the composition may really crystallise or unmix. VASP then calculated the cells in r²SCAN+rVV10 at one k-point, without spin. A cell counts as relaxed if no force is over 0.15 eV/Å. A learned potential proposes how the ions follow a strain or a field, and directions in which it slides are pinned. That can leave one cell's modulus a fifth too high. The moduli are Voigt's averages, an upper bound. Neighbours are counted within 1.32 times the cation's usual distance to its three nearest anions, and their means are over the cations. The mean bond length averages each kind of bond's median. The formation energy is from the elements' crystals and molecules, whose runs had their own cutoff and k-meshes, with no correction. The electrons' responses are plain r²SCAN's. The spectrum is of independent electrons on a finer mesh, with the empty bands raised by HSE06's shift. Tauc's line is fitted where α is 30,000 to 200,000 per cm, and no gap is given where it ends well below the cells' lowest transitions. The index is at 633 nm, from ε∞ in a finite field, with that spectrum's dispersion.", "check_against_measurements": {"summary": "Against measurements on dense films and bulk glasses of oxides and oxynitrides, this method's mean error, and its root-mean-square error in a change, were: density 1% low and 5% (45 cases); Young's modulus 18% low and 21% (29 cases); index 1% high and 3% (34 cases); dielectric constant κ 3% low and 37% (76 cases); Tauc gap 13% low and 23% (31 cases, and 1 with no value). Over amorphous materials of all sorts, they were 1% high and 2% for 50 bond lengths, and 1% high and 13% for 53 coordination numbers. No formation energy or thermal conductivity was compared.", "properties": {"density": {"bar": "met", "least_change_taken_as_resolved": "12%"}, "Young's modulus": {"bar": "missed, with an error in a change of 21% (23% among films), against a bar of 11% and 64% for predicting no change", "least_change_taken_as_resolved": "26%"}, "refractive index": {"bar": "missed, with an error in a change of 4.1% among films, against a bar of 3.5% and 19% for predicting no change", "least_change_taken_as_resolved": "7%"}, "dielectric constant κ": {"bar": "missed, with an error in a change of 37% (45% among films), against a bar of 15% and 90% for predicting no change", "least_change_taken_as_resolved": "57%"}, "Tauc gap": {"bar": "missed, with an error in a change of 23%, against a bar of 9% and 39% for predicting no change", "least_change_taken_as_resolved": "26%"}, "mean bond length": {"bar": "missed, with an error in a change of 2.7% among films, against a bar of 2% and 22% for predicting no change", "least_change_taken_as_resolved": "4%"}, "mean coordination number": {"bar": "missed, with an error in a change of 13% (15% among films), against a bar of 10% and 69% for predicting no change", "least_change_taken_as_resolved": "17%"}}}, "atoms_in_the_cell": {"Al": 31, "N": 25, "O": 33, "Si": 12}, "density_g_per_cm3": 2.997, "youngs_modulus_gpa": 183.871, "mean_coordination": 4.209, "mean_bond_length_angstrom": 1.809, "formation_energy_ev_per_atom": -2.274, "bulk_modulus_gpa": 126.348, "shear_modulus_gpa": 73.112, "failures": [], "structure_from_the_learned_potential": {"cubic_cell_side_angstrom": 10.442, "positions_angstrom": {"Al": [[3.932, 7.649, 2.739], [10.357, 8.325, 4.837], [1.457, 5.496, 9.875], [8.535, 6.498, 0.404], [6.46, 0.013, 6.281], [7.335, 3.565, 0.206], [5.503, 0.305, 8.698], [6.325, 6.189, 2.023], [0.016, 9.111, 10.243], [8.452, 1.926, 7.647], [6.2, 5.203, 5.76], [2.421, 8.086, 8.422], [3.194, 9.824, 0.265], [3.386, 6.886, 5.858], [9.183, 4.553, 8.916], [8.861, 5.872, 3.963], [3.458, 2.324, 9.815], [4.1, 7.053, 0.018], [5.424, 7.916, 7.61], [9.941, 3.759, 5.732], [8.496, 6.715, 7.142], [4.447, 4.512, 0.621], [5.306, 10.287, 3.862], [1.053, 2.593, 8.467], [7.966, 2.907, 4.316], [3.421, 1.738, 2.312], [9.845, 4.149, 1.887], [6.42, 7.606, 4.863], [0.635, 7.037, 2.003], [2.119, 9.738, 3.049], [1.913, 3.985, 1.922]], "N": [[3.693, 9.482, 4.076], [6.702, 9.906, 2.177], [7.711, 6.347, 5.377], [1.845, 5.883, 6.038], [5.128, 1.6, 2.938], [1.174, 6.779, 8.587], [0.214, 6.744, 3.832], [0.938, 5.378, 1.285], [7.873, 1.282, 3.438], [8.829, 4.565, 0.438], [6.765, 9.408, 4.78], [3.332, 3.15, 1.148], [1.974, 4.338, 3.695], [7.634, 0.321, 7.579], [7.606, 3.257, 8.769], [9.725, 5.103, 7.024], [3.789, 2.994, 5.458], [9.335, 4.081, 3.81], [5.273, 1.881, 7.67], [6.599, 9.686, 9.768], [4.441, 8.673, 1.077], [4.144, 7.762, 8.846], [5.169, 6.897, 6.051], [2.339, 0.411, 1.594], [6.313, 3.79, 4.501]], "O": [[1.275, 9.553, 4.707], [3.232, 5.487, 10.073], [1.803, 9.174, 9.739], [8.547, 2.663, 5.989], [5.571, 1.106, 5.234], [5.672, 7.273, 3.301], [10.085, 1.822, 8.056], [9.251, 9.194, 3.801], [8.094, 6.25, 2.418], [0.529, 2.677, 1.67], [6.815, 7.383, 0.67], [9.315, 9.079, 8.981], [2.695, 8.461, 6.584], [6.178, 4.636, 1.086], [4.113, 0.643, 9.825], [2.011, 8.17, 2.179], [7.272, 8.048, 7.668], [3.04, 6.776, 4.076], [4.407, 6.159, 1.595], [1.051, 2.941, 5.849], [10.263, 0.15, 0.746], [5.203, 9.659, 7.245], [1.651, 1.747, 9.944], [4.96, 3.463, 9.621], [2.965, 0.61, 6.439], [8.551, 6.262, 8.991], [7.014, 1.999, 0.836], [0.579, 4.132, 9.162], [5.795, 4.621, 7.331], [2.33, 1.737, 3.724], [10.066, 7.619, 6.469], [2.808, 2.662, 8.066], [9.924, 7.689, 0.804]], "Si": [[6.707, 1.243, 2.172], [6.17, 8.944, 0.782], [5.193, 2.561, 4.52], [7.819, 9.413, 8.58], [3.768, 2.01, 6.872], [7.89, 10.0, 3.589], [2.217, 3.018, 4.729], [0.584, 6.256, 7.103], [1.65, 5.854, 4.349], [5.952, 3.342, 8.262], [0.954, 1.256, 0.903], [2.763, 9.731, 5.531]]}}, "structure_relaxed_by_dft": {"cubic_cell_side_angstrom": 10.437, "positions_angstrom": {"Al": [[3.943, 7.644, 2.743], [10.347, 8.319, 4.838], [1.457, 5.484, 9.871], [8.525, 6.491, 0.402], [6.463, 0.015, 6.275], [7.334, 3.568, 0.2], [5.493, 0.3, 8.693], [6.324, 6.186, 2.027], [0.014, 9.103, 10.243], [8.447, 1.927, 7.639], [6.194, 5.203, 5.747], [2.414, 8.079, 8.416], [3.189, 9.816, 0.263], [3.386, 6.875, 5.858], [9.181, 4.552, 8.913], [8.855, 5.868, 3.958], [3.456, 2.322, 9.809], [4.097, 7.056, 0.027], [5.42, 7.917, 7.602], [9.932, 3.753, 5.732], [8.485, 6.705, 7.14], [4.447, 4.507, 0.627], [5.316, 10.297, 3.862], [1.05, 2.586, 8.466], [7.962, 2.916, 4.31], [3.413, 1.734, 2.315], [9.835, 4.147, 1.885], [6.424, 7.606, 4.866], [0.631, 7.034, 1.998], [2.111, 9.72, 3.047], [1.913, 3.983, 1.925]], "N": [[3.698, 9.477, 4.073], [6.699, 9.905, 2.174], [7.709, 6.345, 5.37], [1.839, 5.888, 6.033], [5.124, 1.595, 2.932], [1.172, 6.769, 8.592], [0.212, 6.741, 3.829], [0.929, 5.369, 1.285], [7.866, 1.287, 3.433], [8.829, 4.562, 0.427], [6.771, 9.407, 4.778], [3.327, 3.141, 1.146], [1.989, 4.345, 3.693], [7.629, 0.323, 7.576], [7.605, 3.251, 8.763], [9.712, 5.102, 7.023], [3.788, 2.99, 5.458], [9.344, 4.079, 3.812], [5.264, 1.876, 7.672], [6.59, 9.679, 9.758], [4.439, 8.674, 1.083], [4.14, 7.759, 8.843], [5.17, 6.89, 6.048], [2.335, 0.403, 1.596], [6.309, 3.798, 4.48]], "O": [[1.278, 9.539, 4.708], [3.229, 5.487, 10.079], [1.799, 9.165, 9.74], [8.53, 2.666, 5.985], [5.578, 1.115, 5.236], [5.68, 7.276, 3.303], [10.083, 1.813, 8.034], [9.25, 9.183, 3.783], [8.096, 6.24, 2.409], [0.531, 2.674, 1.674], [6.808, 7.38, 0.672], [9.31, 9.077, 8.983], [2.698, 8.453, 6.584], [6.178, 4.637, 1.086], [4.107, 0.639, 9.821], [2.015, 8.159, 2.166], [7.266, 8.048, 7.655], [3.046, 6.78, 4.075], [4.406, 6.156, 1.602], [1.051, 2.947, 5.847], [10.251, 0.149, 0.752], [5.198, 9.657, 7.23], [1.648, 1.742, 9.941], [4.952, 3.47, 9.613], [2.953, 0.61, 6.434], [8.539, 6.264, 8.986], [7.007, 1.998, 0.826], [0.579, 4.126, 9.155], [5.801, 4.609, 7.315], [2.323, 1.747, 3.717], [10.059, 7.615, 6.468], [2.801, 2.656, 8.064], [9.911, 7.688, 0.807]], "Si": [[6.707, 1.245, 2.165], [6.165, 8.943, 0.779], [5.191, 2.565, 4.515], [7.817, 9.41, 8.574], [3.763, 2.008, 6.87], [7.889, 9.997, 3.58], [2.217, 3.027, 4.727], [0.582, 6.248, 7.108], [1.652, 5.856, 4.345], [5.951, 3.336, 8.258], [0.954, 1.253, 0.91], [2.77, 9.721, 5.529]]}}, "run_times": ["melt and quench on the learned potential PET-MAD-S 1.6 (with VASP's single points, to correct its pressure), 6 runs (96 to 103 atoms): 4,685 to 7,914 s each on 4 vCPUs (AMD EPYC).", "r²SCAN+rVV10 relaxation in VASP, 6 runs (96 to 103 atoms): 225 to 632 s each on 16 vCPUs (AMD EPYC, Intel Xeon).", "r²SCAN response to a field in VASP, 4 runs (96 to 103 atoms): 634 to 928 s each on 16 vCPUs (AMD EPYC).", "r²SCAN+rVV10 force constants in VASP, 4 runs (96 to 103 atoms): 431 to 556 s each on 16 vCPUs (AMD EPYC, Intel Xeon).", "r²SCAN+rVV10 elastic constants in VASP, 6 runs (96 to 103 atoms): 706 to 841 s each on 16 vCPUs (AMD EPYC, Intel Xeon).", "HSE06 levels in VASP, 4 runs (96 to 103 atoms): 75 to 120 s each on 16 vCPUs (AMD EPYC).", "r²SCAN optical spectrum in VASP, 4 runs (96 to 103 atoms): 379 to 617 s each on 16 vCPUs (AMD EPYC, Intel Xeon)."]}